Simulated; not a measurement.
{"formula": "K2CrO4", "space_group": "Pnma", "property": "band gap", "method": {"name": "HSE06, without phonons or spin–orbit coupling, but for the values that name the coupling", "program": "dft", "known_error": "We have no test on chromates, and in our tests on 35 oxides of other early transition metals with wide gaps, HSE06 lay 1.0 eV above the measured edge of absorption on average."}, "notes": ["The chromate ion also absorbs light below this gap, by an excitation within the ion, so the gap is no edge of absorption."], "structure": {"cell": {"a": 7.632, "b": 5.857, "c": 10.349}, "sites": [["K", "4c", 0.0125, 0.25, 0.1978], ["K", "4c", 0.3363, 0.25, 0.9157], ["Cr", "4c", 0.2713, 0.25, 0.5782], ["O", "4c", 0.1996, 0.25, 0.4282], ["O", "4c", 0.4856, 0.25, 0.581], ["O", "8d", 0.1962, 0.0214, 0.6513]], "relaxed_in": "r²SCAN", "starting_structure": "a measured one from the Crystallography Open Database"}, "values": {"band_gap_eV": 4.52, "gap_type": "direct", "valence_top_at": "Γ", "conduction_bottom_at": "Γ", "least_direct_gap_eV": 4.52, "band_gap_with_spin_orbit_eV": 4.52}, "ground_state": {"method": "r²SCAN", "program": "dft", "energy_above_hull_meV_per_atom": 0, "band_gap_eV": 3.34, "magnetic_order": "none"}, "notes_on_the_results": {"notes": ["Spin–orbit coupling doesn't change the gap in r²SCAN on this structure, and so is taken not to change HSE06's."]}, "run_times": {"this_property": ["HSE06 single point with band energies (28 atoms, 18 k-points, bands at 1 k-point): 96 s on 16 vCPUs (AMD EPYC).", "r²SCAN+SOC single point with band energies (28 atoms, 24 k-points, with a search for the band edges): 12 min on 16 vCPUs (Intel Xeon).", "Together these used 3.5 vCPU-hours.", "Of these, the runs added for a study of the band edges with spin–orbit coupling used 3.1 vCPU-hours."]}}